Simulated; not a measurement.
{"material": "amorphous Fe₆₄Co₁₈B₁₀P₈", "nominal_atomic_percent": {"B": 10.0, "Co": 18.0, "Fe": 64.0, "P": 8.0}, "how_its_cells_were_made": "The learned potential PET-OMat-S 1.0 cooled 4 melts of about 100 atoms (starting temperature 2500 to 2800 K) at 68 to 78 K/ps, with its pressure corrected to DFT's, to 45% of their starting temperature, and then to 300 K in a few ps. VASP, in r²SCAN at one k-point, with collinear spin from a ferromagnetic start, then relaxed each glass's atoms and volume at 0 K. So fast a quench leaves more disorder than a real glass has, and the composition may really crystallise or unmix.", "cell": "Number 1 of 4. One cell's values scatter about the glass's.", "atoms_in_the_cell": {"B": 10, "Co": 18, "Fe": 64, "P": 8}, "structure": {"method": "A learned potential's quench, relaxed in r²SCAN by VASP.", "cubic_cell_side_angstrom": 10.342, "positions_angstrom": {"B": [[5.32, 1.36, 8.85], [2.56, 7.13, 6.77], [9.72, 4.25, 6.17], [9.63, 2.58, 2.32], [9.19, 9.8, 3.3], [8.6, 7.32, 5.66], [3.9, 7.15, 9.75], [6.73, 10.1, 0.92], [4.84, 5.12, 1.87], [5.58, 0.99, 0.22]], "Co": [[1.37, 2.36, 3.18], [4.0, 2.76, 9.78], [3.56, 5.53, 5.73], [3.98, 2.07, 7.44], [4.63, 7.11, 1.33], [0.18, 5.68, 0.22], [2.68, 1.28, 5.22], [1.3, 9.17, 8.64], [3.48, 0.44, 9.43], [7.13, 0.38, 9.24], [8.14, 5.43, 9.23], [8.55, 1.33, 3.68], [0.11, 0.49, 2.06], [0.68, 6.56, 2.65], [1.71, 4.54, 4.33], [9.7, 3.48, 4.24], [9.14, 2.16, 6.17], [6.67, 8.13, 5.17]], "Fe": [[1.29, 5.4, 6.67], [5.18, 2.97, 1.42], [6.66, 8.05, 1.42], [5.3, 4.07, 3.75], [3.52, 8.51, 8.02], [6.85, 2.76, 9.99], [2.87, 8.17, 2.87], [9.65, 10.27, 9.6], [3.1, 3.94, 2.11], [0.11, 4.13, 8.41], [4.38, 6.27, 7.83], [8.59, 6.76, 0.92], [2.6, 1.79, 1.11], [7.77, 5.35, 5.03], [2.3, 0.05, 2.96], [8.61, 7.64, 3.47], [8.94, 2.2, 8.85], [5.0, 1.97, 5.25], [6.88, 6.3, 7.18], [7.24, 2.91, 5.0], [1.91, 6.97, 4.79], [7.93, 3.97, 7.34], [6.67, 5.0, 0.93], [9.31, 6.04, 7.17], [4.15, 5.11, 10.2], [1.07, 2.81, 6.32], [8.29, 8.54, 7.36], [7.09, 9.64, 3.18], [4.69, 10.06, 1.76], [9.93, 7.52, 9.13], [8.97, 5.22, 2.68], [5.74, 4.28, 8.64], [6.94, 0.4, 5.4], [0.29, 0.33, 7.09], [0.28, 2.25, 0.44], [3.66, 5.97, 3.38], [5.02, 10.22, 6.99], [6.52, 6.16, 3.01], [1.97, 6.55, 8.85], [2.23, 9.28, 5.51], [8.77, 9.29, 1.34], [10.08, 6.02, 4.82], [0.55, 8.69, 3.64], [5.51, 4.14, 6.34], [6.14, 1.46, 3.1], [8.2, 1.36, 1.09], [1.92, 4.05, 10.18], [4.18, 7.92, 5.52], [7.69, 8.41, 9.61], [6.57, 1.97, 7.3], [0.72, 4.26, 2.04], [8.93, 3.88, 0.53], [2.93, 8.7, 0.32], [2.41, 6.28, 1.04], [6.07, 6.66, 9.66], [0.33, 0.76, 4.59], [5.25, 9.16, 9.86], [1.53, 1.92, 8.75], [7.54, 3.38, 2.57], [9.01, 9.46, 5.3], [4.58, 10.07, 4.36], [0.4, 7.92, 6.58], [0.64, 8.3, 0.96], [2.93, 4.18, 8.01]], "P": [[5.19, 8.19, 3.27], [1.41, 0.1, 0.23], [2.61, 0.31, 7.33], [8.37, 0.43, 7.37], [3.82, 1.85, 3.17], [5.58, 6.08, 5.16], [5.93, 8.26, 7.8], [3.22, 3.44, 5.77]]}}, "density": {"method": "The volume that VASP's r²SCAN gave after the learned potential's quench.", "known_error": "Against 31 measured amorphous metals it was 3% high on average, and its root-mean-square error in a change was 9%.", "g_per_cm3": 7.49}}